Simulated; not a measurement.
{"formula": "Li4Np3VSe8", "space_group": "R-3m", "property": "Bader charges", "method": {"name": "r²SCAN, with Bader's analysis of the density", "program": "our DFT code", "known_error": "In our tests on over 100 crystals, our DFT code's and VASP's mean charges of an element differed by 0.01 e in the median, and by about 0.3 e at most, in perchlorates, where our DFT code's match a calculation with all the electrons."}, "notes": ["A Bader charge is not an oxidation state: in a salt it's usually smaller, and in an alloy it also counts how the atoms share the space.", "Our own script averages the atoms' charges, and gives any maximum of the density on a bond between two like atoms of a non-metal or metalloid to those atoms.", "Electrons between the atoms, as in an electride, count as an atom's unless the density has a maximum there.", "The values leave out spin–orbit coupling.", "The remaining notes are on the crystal's structure and ground state.", "A partly filled 5f shell has several states in r²SCAN, and a calculation can end in one that is up to 0.1 eV per atom above the lowest, with another gap and another ranking of the magnetic orders.", "The ground state's moments on neptunium are the spins alone, without the orbital moments that spin–orbit coupling brings. The real moments on neptunium, and their order, may be quite different, or they may vanish.", "Without a U, r²SCAN can turn an insulating sulfide or selenide with moments into a metal, as r²SCAN did GaV₄S₈ in our tests, though most such metals had no gap in HSE06 either.", "r²SCAN can give a metal moments that are too large, or that the real one lacks, and can choose the wrong order."], "caution": "The crystal's structure or ground state is in some doubt; see the notes after the results.", "structure": {"cell": {"a": 8.072, "c": 19.574}, "sites": [["Li", "3a", 0, 0, 0], ["Li", "9e", 0.5, 0, 0], ["Np", "9d", 0.5, 0, 0.5], ["V", "3b", 0, 0, 0.5], ["Se", "6c", 0, 0, 0.2538], ["Se", "18h", 0.1589, 0.8411, 0.5828]], "relaxed_in": "r²SCAN", "starting_structure": "a calculated one from the Alexandria database"}, "values": {"mean_charges_e": {"Li": 0.91, "Np": 1.8, "V": 1.28, "Se": -1.29}, "mean_basin_volumes_Å3": {"Li": 4.1, "Np": 20.9, "V": 13.0, "Se": 34.5}}, "ground_state": {"method": "r²SCAN", "program": "our DFT code", "energy_above_hull_meV_per_atom": 22, "magnetic_order": "ferromagnetic", "kind_of_order_is_decided_in_this_method": false}, "notes_on_the_results": {"notes": ["The remaining notes are on the crystal's structure and ground state.", "The magnetic order is undecided, since the lowest states are too close to rank with confidence.", "The ground state's Fermi level lies about 0.3 eV below a gap of about 0.8 eV, with 1 hole between them for every 16 atoms. r²SCAN puts the filled 5f levels of neptunium too high and the empty ones too low, which can close a gap, and then makes its magnetic order unreliable."]}, "run_times": {"this_property": ["Our DFT code, r²SCAN single point with Bader charges (16 atoms, 676 k-points, spin-polarised): 4.1 min on 16 vCPUs (Intel Xeon)."]}}